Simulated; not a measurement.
{"formula": "Th2PuS3", "space_group": "C2/m", "property": "band gap", "method": {"name": "HSE06, without phonons or spin–orbit coupling", "program": "dft", "known_error": "In our tests HSE06 left no gap in two magnets that are measured to have one of about 1 eV or more."}, "notes": ["The calculation keeps the crystal's symmetry, so it could miss a gap that needs orbitals or charges to order, or atoms to pair.", "The remaining notes are on the crystal's structure and ground state.", "A partly filled 5f shell has several states in r²SCAN, and a calculation can end in one that is up to 0.1 eV per atom above the lowest, with another gap and another ranking of the magnetic orders. In our tests, r²SCAN's volumes for metals with moments on plutonium ran from 6% too small to 10% too large.", "The ground state's moments on plutonium are the spins alone, without the orbital moments that spin–orbit coupling brings. The real moments on plutonium, and their order, may be quite different, and in many such metals they vanish.", "DFT can miss strong correlation in the 5f bands of plutonium, so the real states at the Fermi level may be quite different.", "r²SCAN can give a metal moments that are too large, or that the real one lacks, and can choose the wrong order."], "caution": "The crystal's structure or ground state is in some doubt; see the notes after the results.", "structure": {"cell": {"a": 7.03, "b": 12.007, "c": 6.945, "beta": 109.05}, "sites": [["Th", "2a", 0, 0, 0], ["Th", "2d", 0, 0.5, 0.5], ["Th", "4g", 0, 0.3323, 0], ["Pu", "4h", 0, 0.1655, 0.5], ["S", "4i", 0.2452, 0, 0.7454], ["S", "8j", 0.2508, 0.1686, 0.2559]], "relaxed_in": "r²SCAN", "starting_structure": "a calculated one from the Alexandria database"}, "values": {"band_gap_eV": 0.0}, "ground_state": {"method": "r²SCAN", "program": "dft", "energy_above_hull_meV_per_atom": 11, "band_gap_eV": 0.0, "band_gap_with_spin_orbit_eV": 0.0, "magnetic_order": "antiferromagnetic", "kind_of_order_is_decided_in_this_method": false}, "notes_on_the_results": {"notes": ["The remaining notes are on the crystal's structure and ground state.", "The magnetic order is undecided, since the lowest states are too close to rank with confidence."]}, "run_times": {"this_property": ["HSE06 single point with band energies, 2 runs (24 atoms, 36 k-points, bands at 11 k-points, spin-polarised): 55 to 57 min each on 32 vCPUs (Intel Xeon).", "PBEsol+U single point, 3 runs (24 atoms, 9 k-points, spin-polarised): 34 to 57 s each on 4 vCPUs (Intel Xeon), summing to 2.5 min.", "PBEsol+U search for the lowest filling of the orbitals (24 atoms, 9 k-points, spin-polarised, light settings): 4.4 min on 4 vCPUs (Intel Xeon).", "HSE06 single point with band energies, with its SCF unconverged, 4 runs (24 atoms, 36 k-points, bands at 11 k-points, spin-polarised): 8.2 to 10 min each on 32 vCPUs (Intel Xeon), summing to 37 min.", "Together these used 80 vCPU-hours."]}}